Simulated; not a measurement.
{"material": "rutile TiO₂ with 2 In for Ti and 2 interstitial H in 8 formula units, in the lowest arrangement found, stress-free", "wanted": "its energy against competing phases", "series": ["rutile TiO₂ with 2 M for Ti and 2 interstitial H in 8 formula units, in the lowest arrangement found, stress-free: M changes", "rutile TiO₂ with 2 In for Ti in 8 formula units, made neutral, in the lowest arrangement found, stress-free: what makes it neutral changes", "rutile TiO₂ with n times 1 In for Ti and 1 interstitial H, in the lowest arrangement found, stress-free: the share changes"], "method": "Plane-wave PAW DFT in VASP 6.6.1 (a patched build, r10 and r13), at 0 K and without spin, in a neutral periodic cell, Ti₆In₂H₂O₁₆. It has a cutoff of 600 eV, mostly the GW potentials, a correction for Pulay stress, and 16 k-points, moved a quarter of a step off Γ. The learned potential PET-MAD relaxed all 264 distinct arrangements of the added and missing atoms. It then searched for distortions from 222 shaken starts, and PBEsol relaxed its lowest 6 minima and went on from the lowest. The arrangements had two searches, of which the second and longer favoured symmetric ones, and replaced the first only if PBEsol put it 3 meV per formula unit lower. As the cell repeats, its added In atoms form endless sheets of sites under 4.7 Å apart. Each functional relaxed the atoms and the lattice itself, and went on downhill wherever a vibration at Γ was unstable, alone or with a strain, whose stiffness was taken from the learned potential. So only distortions with this cell's period were tried. PBEsol then relaxed the cell again from each minimum of a later search that had been lower, though by under 3 meV per formula unit. Its lowest may have another arrangement of the atoms, and the other functionals went on from that one. In r²SCAN+rVV10 the earlier arrangement stayed lower, and was kept. Since the functionals then had different forms of the rutile cell, r²SCAN+rVV10, PBEsol and the LDA each relaxed another functional's form too. That gave no minimum of this phase over 0.5 meV per formula unit below the one that each functional already had, which may be such a form itself. Each other phase has its own search and relaxations, in a cell and on a k-mesh of its own. HSE06's energies are for the r²SCAN+rVV10 structures, as PBEsol's on a fine k-mesh plus the hybrid's change from it on a coarse one. For the rutile cell it has the lower of two: on the form that r²SCAN+rVV10 kept, and on that functional's relaxation of the one that PBEsol had chosen.", "definitions": "A formula unit is that of the undoped host, TiO₂, with its share of any added or missing atoms. Energies have no zero-point or thermal part, and no surfaces. A cell's framework is the bonds of the cations on Ti's sites, up to 1.3 times each one's mean length. The cell counts as its phase while it keeps most of the ideal framework's bonds, gains few others, and keeps roughly its shape, so it may be tilted, distorted, or rebuilt around a dopant. Coordinations are Hoppe's effective ones.", "known_errors": ["Against measurements, where the first method is judged by marks that were set beforehand.", "The enthalpy from undoped rutile to anatase, brookite and α-PbO₂-type TiO₂, in r²SCAN+rVV10, PBEsol, the LDA and HSE06: 3 changes are off by 169%, 287%, 240% and 305% of their mean size (mark 50%); the sign is right in 0, 0, 0 and 0 of 3 (mark 100%). That misses.", "Every method here puts undoped anatase, brookite and α-PbO₂-type TiO₂ below rutile, though all three are measured to lie above it.", "In four cases, finer k-meshes moved these energies by up to 1.5 meV per formula unit (6% of that difference), and HSE06's by up to 4 meV (1% of that one).", "A doped cell is one arrangement, and not an average over them. So the arrangement, and the cell's shape, can decide the sign of a change, and of a trend with the share.", "The learned potential slightly favours polar forms. Of the first 135 cells that were searched again from another seed, two ended lower, by 1 and 4 meV per formula unit. "], "doubts": ["Some of these results are doubtful; see the notes after them."], "the anatase phase's energy over the rutile one's, in meV per formula unit": {"r²SCAN+rVV10": 79.9, "PBEsol": 8.6, "LDA": 32.7, "HSE06": 5.3, "methods_agree_on_the_sign": "yes"}, "changes": {"from": "rutile TiO₂, stress-free", "the anatase phase's energy over the rutile one's, in meV per formula unit": {"r²SCAN+rVV10": 84.2, "PBEsol": 71.4, "LDA": 67.3, "HSE06": 96.6, "methods_agree_on_the_sign": "yes"}}, "each_phase_in_r²SCAN+rVV10": {"rutile": {"space_group": "Ima2", "a_b_c_A": [4.71, 4.71, 3.058], "volume_per_formula_unit_A3": 33.87, "mean_bond_A_and_coordination": {"Ti": [1.936, 5.4], "In": [2.151, 6.0], "H": [0.972, 1.0]}, "framework's_bonds": {"ideal": 48, "lost": 0, "new": 0}, "largest_shift_from_an_ideal_site_A": 0.3, "HSE06_gap_eV": 3.84}, "anatase": {"space_group": "P1", "a_b_c_A": [3.799, 3.781, 10.196], "volume_per_formula_unit_A3": 36.61, "mean_bond_A_and_coordination": {"Ti": [1.938, 5.6], "In": [2.14, 5.8], "H": [0.996, 1.0]}, "framework's_bonds": {"ideal": 48, "lost": 1, "new": 0}, "largest_shift_from_an_ideal_site_A": 0.98, "HSE06_gap_eV": 3.67}}, "notes_on_the_results": {"doubts": ["The rutile cell ends in another form in r²SCAN+rVV10 than in PBEsol and the LDA, so their values are for different structures, in which some distances differ by about 1.6 Å or more, even at one volume."]}, "run_times": ["a search with the learned potential PET-MAD, 2 runs (26 atoms): 192 to 230 s each on 16 vCPUs (AMD EPYC).", "a search with the learned potential PET-MAD, 2 runs (26 atoms): 312 to 430 s each on 32 vCPUs (AMD EPYC).", "PBEsol relaxation in VASP, 16 runs (26 atoms): 197 to 526 s each on 16 vCPUs (AMD EPYC, Intel Xeon).", "PBEsol forces on displaced atoms in VASP, 17 runs (26 atoms): 539 to 1,498 s each on 16 vCPUs (AMD EPYC, Intel Xeon).", "r²SCAN+rVV10 relaxation in VASP, 5 runs (26 atoms): 675 to 1,329 s each on 16 vCPUs (AMD EPYC, Intel Xeon).", "PBEsol permittivity and Born charges by perturbation theory in VASP, 4 runs (26 atoms): 814 to 1,880 s each on 16 vCPUs (AMD EPYC, Intel Xeon).", "r²SCAN+rVV10 forces on displaced atoms in VASP, 15 runs (26 atoms): 652 to 1,595 s each on 16 vCPUs (AMD EPYC, Intel Xeon).", "LDA relaxation in VASP, 4 runs (26 atoms): 232 to 419 s each on 16 vCPUs (AMD EPYC, Intel Xeon).", "LDA forces on displaced atoms in VASP, 9 runs (26 atoms): 98 to 752 s each on 16 vCPUs (AMD EPYC, Intel Xeon).", "r²SCAN+rVV10 relaxation under constant forces in VASP (26 atoms): 1,457 s on 16 vCPUs (AMD EPYC).", "PBEsol relaxation under constant forces in VASP, 3 runs (26 atoms): 265 to 484 s each on 16 vCPUs (AMD EPYC, Intel Xeon).", "LDA permittivity and Born charges by perturbation theory in VASP, 2 runs (26 atoms): 1,355 to 1,551 s each on 16 vCPUs (AMD EPYC, Intel Xeon).", "LDA relaxation under constant forces in VASP, 3 runs (26 atoms): 362 to 607 s each on 16 vCPUs (AMD EPYC).", "r²SCAN+rVV10 levels on a fine mesh in VASP (26 atoms): 606 s on 16 vCPUs (AMD EPYC).", "PBEsol levels on a fine mesh in VASP, 4 runs (26 atoms): 207 to 383 s each on 16 vCPUs (AMD EPYC, Intel Xeon).", "LDA levels on a fine mesh in VASP (26 atoms): 459 s on 16 vCPUs (AMD EPYC).", "HSE06 single point in VASP, 3 runs (26 atoms): 664 to 850 s each on 32 vCPUs (AMD EPYC, Intel Xeon).", "dielectric-dependent hybrid single point in VASP (26 atoms): 980 s on 32 vCPUs (AMD EPYC)."]}